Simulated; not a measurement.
{"formula": "Cs2RbPuCl6", "space_group": "P2_1/c", "property": "relaxed structure and formation energy", "method": {"name": "r²SCAN+U (U = 1 eV on Pu)", "program": "dft", "known_error": "On 18 oxides and halides of Np and Pu in our tests, each left out of the fit of its elements' energies, it missed measured formation enthalpies by 0.04 eV per atom on average, but, partly against estimated enthalpies, it put some halides 0.05 to 0.27 too low."}, "notes": ["A learned potential took the relaxation's first steps, and DFT finished it. No distortion of lower symmetry was looked for, except any that an order of spins or orbitals brings, so the crystal may be unstable against one.", "The values with spin–orbit coupling rest on a further run, with no atom moved and the spins started along c. All the others leave it out.", "The hull is built from a list of measured and predicted phases of these elements, in the same method. Most of those were relaxed by a learned potential and then loosely by DFT, which in a few left the potential's cell as it was.", "The energies of the metals with a U, and of O₂, F₂ and Cl₂, each have a shift that is fitted to measured formation enthalpies.", "The density takes Pu's mass number as 244.", "A label such as Cl1 counts that element's sites, in the structure's order.", "The formation energy is relative to bcc Cs, bcc Rb, Pu's fitted energy and Cl₂'s fitted energy.", "The moments on plutonium are the spins alone, without the orbital moment, which opposes the spin and is usually as large or larger. The real moments on plutonium, and their order, may be quite different, or they may vanish. With five 5f electrons plutonium's real moment is about 1 μB at most, and with six it is zero, so a larger spin here doesn't mean a larger real moment.", "Plutonium has no stable isotope, so this crystal is radioactive.", "The formation energy isn't corrected for spin–orbit coupling.", "In our tests on NpO₂ and PuO₂, the gap in r²SCAN+U was 0.9 to 1.4 eV too narrow (against the measured gaps in McCleskey et al., J. Appl. Phys. 113, 013515, 2013).", "With spin–orbit coupling a gap in r²SCAN+U is usually too narrow, so it needn't be nearer the real one than the gap without.", "r²SCAN+U can choose the wrong magnetic order, or give one to a crystal that really has none."], "caution": "Some of these results are doubtful; see the notes after them.", "structure": {"cell": {"a": 7.933, "b": 8.365, "c": 13.967, "beta": 125.22}, "sites": [["Cs", "4e", 0.2703, 0.0638, 0.7491], ["Rb", "2a", 0, 0, 0], ["Pu", "2d", 0.5, 0, 0.5], ["Cl", "4e", 0.1789, 0.0313, 0.2708], ["Cl", "4e", 0.2635, 0.682, 0.0443], ["Cl", "4e", 0.3752, 0.2281, 0.0512]], "relaxed_in": "r²SCAN+U (U = 1 eV on Pu)", "before_relaxation": {"source": "a calculated one from the Alexandria database", "space_group": "P2_1/c", "cell": {"a": 8.029, "b": 8.432, "c": 14.032, "beta": 124.86}, "sites": [["Cs", "4e", 0.2699, 0.0596, 0.7508], ["Rb", "2a", 0, 0, 0], ["Pu", "2d", 0.5, 0, 0.5], ["Cl", "4e", 0.1798, 0.0373, 0.2738], ["Cl", "4e", 0.2752, 0.6839, 0.0472], ["Cl", "4e", 0.3762, 0.2299, 0.0514]]}}, "values": {"formation_energy_eV_per_atom": -2.381, "energy_above_hull_meV_per_atom": 8, "band_gap_eV": 2.07, "gap_is_direct": true, "least_direct_gap_eV": 2.07, "density_g_per_cm3": 3.54, "volume_Å3_per_atom": 37.86, "magnetic_order": "ferromagnetic", "kind_of_order_is_decided_in_this_method": false, "net_moment_μB_per_formula_unit": 5.0, "band_gap_with_spin_orbit_eV": 1.9, "dimensions_of_bonding": 3, "is_polar": false, "nearest_neighbours_Å": {"Pu–Cl": 2.72, "Rb–Cl": 3.19, "Cs–Cl": 3.5}, "neighbours": {"Cs": "8 Cl at 3.50 to 4.04 Å [1 more Cl at 4.61 Å]", "Rb": "6 Cl (2 at 3.19, 2 at 3.22 and 2 at 3.25 Å) [RbCl₆ octahedron]", "Pu": "6 Cl (2 at 2.72, 2 at 2.74 and 2 at 2.75 Å) [PuCl₆ octahedron]", "Cl1": "1 Pu at 2.72 Å, 1 Rb at 3.19 Å and 2 Cs at 3.50 and 3.51 Å", "Cl2": "1 Pu at 2.75 Å, 1 Rb at 3.22 Å and 3 Cs (1 at 3.50, 1 at 3.77 and 1 at 3.96 Å)", "Cl3": "1 Pu at 2.74 Å, 1 Rb at 3.25 Å and 3 Cs (1 at 3.55, 1 at 3.74 and 1 at 4.04 Å)"}, "lowest_mixture_of_other_formulas": [{"formula": "Cs3PuCl6", "space_group": "C2/c", "share_of_atoms": 0.667, "formation_energy_eV_per_atom": -2.399, "structure_is_by_analogy": true}, {"formula": "Rb2PuCl5", "space_group": "Pnma", "share_of_atoms": 0.267, "formation_energy_eV_per_atom": -2.41, "structure_is_from": "the Materials Project"}, {"formula": "RbCl", "space_group": "Fm-3m", "share_of_atoms": 0.067, "formation_energy_eV_per_atom": -2.213, "structure_is_from": "the Materials Project"}], "energy_above_that_mixture_meV_per_atom": 8}, "notes_on_the_results": {"notes": ["Learned potentials relaxed some other structures of this formula and put them higher, and DFT didn't calculate them, so one may still be lower. The nearest is in space group Fm-3m, and is estimated to lie about 30 meV per atom higher.", "The relaxed crystal is itself among the listed phases, one from Alexandria.", "The magnetic order is undecided, since the lowest states are too close to rank with confidence. The spins lie 7.9 Å or more apart and hardly couple, so they would be paramagnetic at all but the lowest temperatures.", "Occupations of the f shells' natural orbitals, out of 1 for each spin, with U = 1 eV on Pu: Pu, majority 1.00, 0.99 × 4, 0.07 × 2 and minority 0.04 × 2, 0.03, 0.02 × 2, 0.01, 0.00. These 5f orbitals are found without spin–orbit coupling, which would mix them, so the real states are combinations of them.", "The electrons with a U may settle in several states, and this is the lowest that a search found in this cell.", "The band gap is direct, at the zone-boundary point k = (0, 0.5, 0.5). Both edges of the gap belong to the majority spin. Here k is in the reciprocal axes of the conventional cell."]}, "run_times": {"relaxation_and_ground_state": ["The learned potential PET-OMat, first guess at the structure, which DFT may not use (20 atoms): 9 s on 4 vCPUs (AMD EPYC).", "r²SCAN+U single point, 7 runs (spin-polarised): from 20 s (40 atoms, 4 k-points, light settings) to 82 s (20 atoms, 18 k-points) on 16 vCPUs, summing to 5.2 min.", "r²SCAN+U single point, 4 runs (20 atoms, 8 k-points, spin-polarised, light settings): 51 to 66 s each on 4 vCPUs (Intel Xeon), summing to 3.9 min.", "r²SCAN+U search for the lowest filling of the orbitals, 2 runs (20 atoms, 4 k-points, spin-polarised, light settings): 70 s to 4.0 min each on 4 vCPUs (Intel Xeon).", "r²SCAN+U relaxation, 3 runs (20 atoms, spin-polarised): from 2.6 min to 4.8 min (both of those: 60 k-points, 2 steps) on 16 vCPUs, summing to 12 min.", "r²SCAN+U single point with band energies, 3 runs (20 atoms, spin-polarised): from 29 s (8 k-points, bands at 13 k-points) to 2.8 min (60 k-points, bands at 57 k-points) on 16 vCPUs, summing to 4.5 min.", "r²SCAN+U+SOC single point with band energies (20 atoms, 8 k-points, bands at 13 k-points): 4.3 min on 16 vCPUs (Intel Xeon).", "r²SCAN+U+SOC single point with band energies (20 atoms, 8 k-points, with a search for the band edges over many further k-points): 24 min on 32 vCPUs (Intel Xeon).", "Together these used 20 vCPU-hours."]}}